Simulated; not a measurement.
{"formula": "Ba4SrAu", "space_group": "P2_1/m", "property": "electric field gradients and quadrupole couplings", "method": {"name": "r²SCAN", "program": "dft", "known_error": "These runs use the DFT code's usual PAW data, as the ground state did."}, "notes": ["The gradients are for atoms at rest. Vzz is the tensor's principal value of largest size. A coupling is the size of eQVzz/h, for the isotope's tabulated quadrupole moment Q (Stone, IAEA, INDC(NDS)-0833, 2021). A site's number counts its element's sites in the structure's order.", "Spin–orbit coupling is left out, which can move the gradients at and beside Au. In our tests it moved some heavy elements' by next to nothing, and Bi's in Bi₂Se₃ by over half.", "The remaining notes are on the crystal's structure and ground state.", "r²SCAN can give a metal moments that are too large, or that the real one lacks, and can choose the wrong order."], "caution": "Some of these results are doubtful; see the notes after them.", "structure": {"cell": {"a": 7.227, "b": 8.713, "c": 10.533, "beta": 101.58}, "sites": [["Ba", "2e", 0.0954, 0.25, 0.0452], ["Ba", "2e", 0.7829, 0.25, 0.6626], ["Ba", "4f", 0.3595, 0.5154, 0.7912], ["Sr", "2e", 0.2153, 0.25, 0.4413], ["Au", "2e", 0.6264, 0.25, 0.9562]], "relaxed_in": "r²SCAN", "starting_structure": "a calculated one from the Alexandria database"}, "values": {"sites": {"Ba1": {"Vzz_1e21_V_per_m2": -5.8, "asymmetry": 0.76, "isotope": "137Ba", "quadrupole_coupling_size_MHz": 33.1, "highest_NQR_line_MHz": 18.1}, "Ba2": {"Vzz_1e21_V_per_m2": -1.33, "asymmetry": 0.46, "isotope": "137Ba", "quadrupole_coupling_size_MHz": 7.6, "highest_NQR_line_MHz": 3.93}, "Ba3": {"Vzz_1e21_V_per_m2": 3.94, "asymmetry": 0.87, "isotope": "137Ba", "quadrupole_coupling_size_MHz": 22.5, "highest_NQR_line_MHz": 12.6}, "Sr": {"Vzz_1e21_V_per_m2": 1.52, "asymmetry": 0.89, "isotope": "87Sr", "quadrupole_coupling_size_MHz": 11.2, "highest_NQR_line_MHz": 1.74}, "Au": {"Vzz_1e21_V_per_m2": -14.2, "asymmetry": 0.67, "isotope": "197Au", "quadrupole_coupling_size_MHz": 188, "highest_NQR_line_MHz": 101}}}, "ground_state": {"method": "r²SCAN", "program": "dft", "energy_above_hull_meV_per_atom": null, "magnetic_order": "ferromagnetic"}, "notes_on_the_results": {"notes": ["By Löwdin's projections in the DFT code, Au's d orbitals hold 9.70 electrons, and dxy + dx²−y² − (dxz + dyz)/2 − dz² is −0.01, with z along the axis of Vzz. These counts move charge from anions to cations, so they compare only between sites with like neighbours, and to about 0.03 electron. A positive imbalance makes Vzz more positive, but uneven p orbitals, which aren't counted, often outweigh it.", "The gradient at Au is less sure than the known error says. Those of linear gold(I) were 11 to 38% too small, and those of square-planar gold(III) up to 1.9 mm/s off, most of all where the measured one is near zero.", "At Ba1, Ba2, Ba3 and Sr, a coarser mesh of k-points may change the gradient by up to a quarter, or by 0.04 × 10²¹ V/m² where it is small.", "The gradients are those of the magnetic state, whose order, uneven filling of the orbitals or slight distortion can give a site a gradient or an asymmetry that the structure's symmetry forbids. Where it makes a site's atoms differ, the largest is given. Vzz runs from −14.2 to +13.9 at Au, from −5.80 to −5.26 at Ba1, from −1.33 to −1.29 at Ba2 and from −1.38 to +1.52 at Sr. An NQR line leaves out the hyperfine field of that order, which would split it.", "Where the asymmetry is near 1, Vzz's sign and axis say little.", "The remaining notes are on the crystal's structure and ground state.", "A distortion to a lower symmetry shifts atoms by up to 0.04 Å, which is averaged out in the structure that is given.", "We don't give the energy above the hull, which is in doubt."]}, "run_times": {"this_property": ["r²SCAN single point with electric field gradients (24 atoms, 140 k-points, spin-polarised): 48 min on 16 vCPUs (Intel Xeon).", "r²SCAN single point with electric field gradients on a coarser k-mesh as a check (24 atoms, 72 k-points, spin-polarised): 9.8 min on 16 vCPUs (Intel Xeon).", "r²SCAN single point, with its SCF unconverged (24 atoms, 72 k-points, spin-polarised): 13 min on 16 vCPUs (AMD EPYC).", "r²SCAN single point (24 atoms, 72 k-points, spin-polarised): 17 min on 32 vCPUs (AMD EPYC).", "Together these used 28 vCPU-hours."]}}